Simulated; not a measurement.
{"formula": "Al7BN8", "space_group": "Cm", "property": "point defect", "of": {"defect": "Hf on Al's site", "site": ["Al", "4b", 0.3422, 0.2446, 0.1726]}, "method": {"name": "DD-RSH-CAM supercell at one k-point, with the atoms relaxed from where r²SCAN left them after a search in PBEsol, and corrected for its size, with r²SCAN's changes of energy in a larger supercell of 240 atoms", "program": "VASP 6.6.1, with our DFT code for the band gap and the permittivities, and pydefect 0.10.1 for the correction", "known_error": "Seventeen donors' levels were 0.19 eV from measured ones on average, but the six deeper than 0.1 eV were 0.4 off and the worst 1.7; those tests had no larger supercell and no relaxation in the hybrid. This method failed a later check on impurities of many sorts, though it would have passed without the cases in Ge. It missed 6 of 24 measured levels, and we allowed at most a fifth. With each missed one put at a band edge, it was off by 19% of the gap on average, and a guess of mid-gap by 28%. That leaves out 82 more, which it hadn't settled or hadn't been run for. Of the 17 in hosts other than Ge it missed 3, and was off by 14%, against that guess's 25%."}, "notes": ["Where Hf has a partly filled d or f shell, its levels are less sure, since its starting structures and spins come from semilocal functionals, and a hybrid too can misplace such a shell.", "Each charge's spin was chosen at a k-point that splits degenerate levels, and in PBEsol unless another came close there, so a higher one may be the true one. Only the nearest neighbours are listed, so longer bonds may be left out. An element's sites are numbered in the order in which the structure lists them.", "Spin–orbit coupling is left out, though it is strong in the 5d shell of Hf, so any level or spin that involves that shell is less sure.", "The remaining notes are on the crystal's structure and ground state.", "The gap in r²SCAN is typically 20 to 30% too narrow, by our tests."], "caution": "Some of these results are doubtful; see the notes after them.", "structure": {"cell": {"a": 9.765, "b": 6.091, "c": 7.182, "beta": 132.7}, "sites": [["Al", "2a", 0, 0, 0], ["Al", "2a", 0.0951, 0, 0.6771], ["Al", "2a", 0.5158, 0, 0.004], ["Al", "4b", 0.2637, 0.2519, 0.5113], ["Al", "4b", 0.3422, 0.2446, 0.1726], ["B", "2a", 0.5887, 0, 0.6741], ["N", "2a", 0.3235, 0, 0.0039], ["N", "2a", 0.4203, 0, 0.6709], ["N", "2a", 0.7938, 0, 0.9766], ["N", "2a", 0.9055, 0, 0.6749], ["N", "4b", 0.0727, 0.2707, 0.5221], ["N", "4b", 0.1504, 0.2458, 0.1743]], "relaxed_in": "r²SCAN", "starting_structure": "an ordered model of a disordered alloy, made by putting other elements into a structure from the Materials Project or the Crystallography Open Database and relaxing it with the learned potential PET-OMat"}, "values": {"host_band_gap_eV": 5.96, "stable_charges": [1, 0, -1, -3], "transition_levels": [{"charges": "+1/0", "above_valence_band_eV": 4.36, "below_conduction_band_eV": 1.61}, {"charges": "0/-1", "above_valence_band_eV": 4.74, "below_conduction_band_eV": 1.22}, {"charges": "-1/-3", "above_valence_band_eV": 5.64, "below_conduction_band_eV": 0.32}], "capture_of_a_carrier": {"charge_before": 0, "captures": "hole", "zero_phonon_line_eV": 4.36, "relaxation_energy_eV": 1.11, "mean_phonon_energy_meV": 85, "huang_rhys_factor": 13.1, "classical_barrier_to_nonradiative_capture_eV": 2.37, "emission_peak_if_radiative_eV": 3.24, "emission_width_at_300_K_eV": 0.75}}, "ground_state": {"method": "r²SCAN", "program": "our DFT code", "energy_above_hull_meV_per_atom": 136, "magnetic_order": "none"}, "notes_on_the_results": {"notes": ["Charges from +1 to −3 were calculated, in a supercell of 96 atoms whose images lie 9.8 Å apart. There, at one mean-value k-point, away from Γ, VASP relaxed 78 defect structures with PBEsol, and then, with r²SCAN, the best at each charge that the defect held. A relaxation stops, often at its first step in the second functional, once it is predicted to gain under 4 meV more in the first or 8 meV in the second, and that gain is counted. One that runs out of steps may have up to 50 meV left. The size correction (after Kumagai and Oba) uses a static permittivity of 8.9 to 9.6 by axis. Each of three sites of Al had its own search through the charges. The numbers here are for the site Al5, on which the defect costs least in r²SCAN, to within 0.05 eV, at a charge of 0. Of the five sites that Al has, only three were calculated.", "VASP then relaxed the perfect cell and five of the defect's structures in DD-RSH-CAM, on the same lattice. The perfect cell's atoms moved by up to 0.01 Å, which gained 0.01 eV, and the defect's structures were given the same moves beforehand. The valence-band top is the perfect cell's highest level, moved by r²SCAN's step from its k-point to the true top. The gap of 5.96 eV is DD-RSH-CAM's by our DFT code on r²SCAN's structure, plus the 0.01 eV by which relaxing widened it at the cell's k-point. DD-RSH-CAM's share of exact exchange falls from 100% at short range to 23% at long range, which is the inverse of the crystal's electronic permittivity, and is half way between at 0.3 Å.", "With r²SCAN, VASP also relaxed the states that are stable or nearly so in a larger supercell, of 240 atoms whose images lie 14.4 Å apart, and corrected them likewise. That changed their energies by −0.04 eV at +1, −0.03 eV at 0, +0.01 eV at −1, +0.10 eV at −2 and +0.17 eV at −3. DD-RSH-CAM wasn't run in that cell, and its energies at those charges are given the same changes.", "As the Fermi level rises through the gap, the defect's charge goes from +1 to 0, then −1, then −3. (+1/0) lies 4.36 eV above the valence-band top and 1.61 eV below the conduction-band bottom. (0/−1) lies 4.74 eV above the valence-band top and 1.22 eV below the conduction-band bottom. (−1/−3) lies 5.64 eV above the valence-band top and 0.32 eV below the conduction-band bottom. It takes more than one electron at once (negative U), and there the charge −2 lies 0.16 eV higher.", "Counting from the valence-band top, the study from r²SCAN's energies, in HSE06's gap of 5.1 eV, has (+1/0) at 3.86 eV; (0/−1) at 4.28 eV. That puts (+1/0) 1.22 eV and (0/−1) 0.81 eV below HSE06's conduction-band bottom.", "At a charge of +1, it has 4 N at 1.98 to 2.04 Å, where Al had 4 N at 1.85 to 1.93 Å. At a charge of 0, with one unpaired electron and 47% of the atoms' spin on one Hf, it has 4 N at 2.03 to 2.08 Å, where Al had 4 N at 1.85 to 1.93 Å. At a charge of −1, it has 4 N at 2.04 to 2.10 Å, where Al had 4 N at 1.85 to 1.93 Å. At a charge of −3, it has 4 N at 2.04 to 2.09 Å, where Al had 4 N at 1.85 to 1.93 Å.", "The defect's own relaxation in DD-RSH-CAM gained 0.01 eV at +1, 0.03 eV at 0, 0.02 eV at −1, 0.02 eV at −2 and 0.03 eV at −3.", "At a charge of 0 the defect can capture a hole from the valence-band top, which frees 4.36 eV. The atoms then move, by 1.6 amu^½ Å in mass-weighted distance, and give 1.11 eV to phonons, so the emission peaks at 3.24 eV. Of that relaxation, 0.26 eV is the correction for the cell's size, mostly for the ions' polarisation beyond it. The motion and its forces are only those within the cell. By the forces that set off that motion, the phonons' mean energy is 85 meV, and so the Huang–Rhys factor is 13. That makes the band 0.72 eV wide at half its height in the cold, and 0.75 eV at 300 K. The two states' parabolas cross 2.4 eV up, which is the classical barrier to capture without light. Any error in DD-RSH-CAM's gap passes into these energies. Stiff modes rule the phonons' mean energy, so the Huang–Rhys factor is a lower bound. This isn't the light of a transition within Hf's own d or f shells, which wasn't calculated. This hybrid's light wasn't checked against measurement.", "The levels on the other sites are only for information, and are from r²SCAN's energies in the first supercell, counted from HSE06's valence-band top. On Al3 it costs 0.23 eV more in mid-gap, and has (+1/−1) unsettled at 4.48 eV. On Al4 it costs 0.23 eV more in mid-gap, and has (+1/0) at 4.01 eV; (0/−1) at 4.37 eV. So a lower state on another site may have been missed.", "In the study in r²SCAN, the last electron at a charge of −3 is bound hardly more deeply, if at all, than one that traps itself in the perfect crystal, which gains perhaps 0.32 eV with its self-interaction avoided. So it may belong or pass to the host, and that charge may not be stable.", "The functionals r²SCAN, HSE06 and DD-RSH-CAM agree that this defect can turn positive (a donor level) or negative (an acceptor level), but not on its charges: in r²SCAN it is stable at a charge of +1, 0 and −1; in HSE06 and DD-RSH-CAM at +1, 0, −1 and −3. A level counts here however deep it is, and needn't dope the crystal. Of the levels that can be compared, (0/−1) differs most: r²SCAN, HSE06 and DD-RSH-CAM put it 84%, 81% and 80% of the way up their gaps, and differ by 4% of the gap. These results aren't independent: each hybrid starts from r²SCAN's structures and spins and tries no other charge, and r²SCAN takes HSE06's band edges.", "Across a series of dopants on Al's site in this crystal, r²SCAN, HSE06 and DD-RSH-CAM agree on the trend of the levels that all three give as values. Among 6 dopants, 19 pairs of those levels have the same charges and lie at least 5% of the gap apart in some functional, and all three put 19 of these pairs in the same order. That leaves out any level that one of them doesn't settle, on which they may agree less. On whether a dopant can turn positive, negative, both or neither anywhere in the gap, they agree for 6 of the 6 whose stable charges all three give."]}, "run_times": {"this_property": ["Our DFT code, r²SCAN DFPT permittivity and Born charges with their ground state (16 atoms, 4×4×4 k-mesh, further k-points of its own for the field's response): 8 s on 16 vCPUs (AMD EPYC).", "Our DFT code, RPA@r²SCAN dielectric matrix at one q-point with its ground state (16 atoms, 4 k-points, 655 empty bands, 150 eV screening cutoff): 11 s on 16 vCPUs (AMD EPYC).", "Our DFT code, DD-RSH-CAM single point (16 atoms, 32 k-points): 24 s on 16 vCPUs (AMD EPYC).", "Our DFT code, r²SCAN single point (16 atoms, 4×4×4 k-mesh): 10 s on 4 vCPUs (AMD EPYC).", "Our DFT code, HSE06 single point (16 atoms, 32 k-points): 18 s on 16 vCPUs (AMD EPYC).", "Our DFT code, r²SCAN single point with band energies (16 atoms, 108 k-points, bands at 4 k-points): 11 s on 4 vCPUs (AMD EPYC).", "Our DFT code, r²SCAN DFPT Γ-point phonons, permittivity and Born charges with their ground state (16 atoms, 4×4×4 k-mesh, further k-points of its own for the field's response): 24 s on 16 vCPUs (AMD EPYC).", "pydefect, finite-size charge corrections, 97 runs: 1 to 5 s each on 4 vCPUs, summing to 4.7 min.", "Its runs, timed or not, include those on the perfect crystal, and the semilocal search for the defect's structures."]}}